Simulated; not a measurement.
{"defect": "a vacancy of O", "place": "1.0 Å into the amorphous SiO₂ from interface 1, the metal face, (0001), of Al₀.₂₅Ga₀.₇₅N under SiO₂", "stack": "SiO₂ on the polar faces of Al₀.₂₅Ga₀.₇₅N", "series": ["the O vacancy in a stack of SiO₂ on the polar faces of Al₀.₂₅Ga₀.₇₅N, by its depth at interface 1, the metal face, (0001), of Al₀.₂₅Ga₀.₇₅N under SiO₂"], "model": "The clean cell has 266 atoms and is 11.5 × 11.5 Å in the plane. It repeats 12 Å of Al₀.₂₅Ga₀.₇₅N and 13 Å of amorphous SiO₂, with no vacuum. In the plane the Al₀.₂₅Ga₀.₇₅N has r²SCAN's lattice constant of GaN (a = 3.184 Å). About a quarter of each plane's cations are Al, at random, but its band edges are an ordered alloy's. The film is one small, fully bonded network of about 2.3 g/cm³, which stands in for the glass. Interface 1 has nine Ga–O and three Al–O bonds to the film. Interface 2 has seven N–Si and four N–Ga bonds to the film, with four Ga atoms in the film beside it. Both faces' bonding was chosen by counting electrons, to fill every bond and to offset the crystal's polarisation. The cell has one threefold Al atom and three threefold O atoms. The cell began with the bonds of a model of SiO₂ on the polar faces of GaN. That is one of 48 networks that were annealed by switching bonds under a model of springs, with six H atoms on chosen sorts of site. The learned potential PET-MAD relaxed the lowest, and r²SCAN chose among eight for a low energy, a clean gap, a small field in the channel and a usual density. The cell was aged until 47 anneals and pushes with PET-MAD proposed nothing that r²SCAN put 0.01 eV lower. r²SCAN then relaxed its atoms and its period. A real interface has many local structures, and this is only one.", "method": "Plane-wave PAW DFT in our DFT code, with waves that fade out about a cutoff of 510 eV and end at 561, the one k-point (¼, ¼, ¼) and 0.01 eV of Gaussian smearing. The meta-GGA r²SCAN and the screened hybrid HSE06 each relaxed all the atoms, at a fixed lattice. The learned potential PET-MAD, which knows no charge, relaxed 48 starts near this site and proposed 14 forms. Rough neutral single points, and then the relaxed states' orbitals, suggested which charges could be stable with the Fermi level between about -1.0 and 5.3 eV on HSE06's scale below. No charge past ±4 was tried, nor past ±2 in a cell that differs from the clean one only by an O atom or an added H. r²SCAN relaxed the likeliest forms, and some that were built by rule, with the charge +2, +1, 0, −1 or −2. In each charge that it held, it also relaxed any new form among the lowest two that another learned potential found from those forms and 32 or more distortions. That search had two rounds, whose starts and forms are counted together, repeats included. The second had more and other distortions, and handed up to twice as many forms to r²SCAN. In the end, in the model of the images, one Gaussian and its dipole were replaced, unless that gave a lower energy, by three Gaussian charges of either sign, at the defect's centre and 4 Å above and below it, which add up to its own and are fitted to the far atoms' potential. The forms were then ranked again. HSE06 relaxed the lowest of them and further starts, with the charge +2, +1, 0, −1 or −2. Each charge's lowest state was then solved again, in every functional, with a free spin and a search for lower electronic states. A charge counts only if it stays at the defect. Its periodic images are removed by this study's own solution of Komsa and Pasquarello's model, with a Gaussian charge and a fitted dipole between layers of calculated permittivity, lined up at the far atoms. As a check, HSE06 relaxed each state again in a cell of twice the area, without that search. A layer's band edges are calculated apart, in the same functional on a k-mesh, and lined up by the potential at its inner atoms. They are the bulk material's, and lack a thin layer's confinement, though a monolayer's are those of the lone sheet. A crystal's have r²SCAN's shift from spin–orbit coupling, which nothing else has, and a glass's lie in the tails of its bands. No energy has vibrations or temperature.", "known_errors": "Against 10 measured levels of dangling bonds at Si and SiC under SiO₂, HSE06 was 0.58 eV off on average (28% of the gap). That failed our check, as it did no better between like cases than predicting no change. On Si its +1/0 levels were on average 0.31 eV too low (28%), and its 0/−1 levels 0.13 eV too high (12%). On SiC those of a C adatom over a second-layer C, which may not be the measured centre, were 2.01 eV too high (62%). On the hollow site, which was tried afterwards, its +1/0 level was 0.43 eV too low (13%), and its 0/−1 level 0.92 eV too high (28%). Against 46 measured levels of main-group defects in bulk crystals, placed in the middle of such stacks' channels, HSE06 gave a value for 43, and was 0.13 eV off on average (7% of the gap). That missed our marks, but beat predicting no change between like cases. Against 24 measured levels of transition metals placed likewise, HSE06 was 0.18 eV off on average (13% of the gap). That passed our check. Against 9 measured levels in insulators, which are less surely assigned, HSE06 gave a value for 7, and was 0.54 eV off on average (8% of the insulator's calculated gap), mostly too low. That missed our marks, but beat predicting no change between like cases. Against 36 measured valence offsets at insulators, HSE06 was 0.73 eV off on average (36% of their size), mostly too low. That missed our marks, but beat predicting no change between like cases. HSE06's isotropic hyperfine couplings were a median of 22% from 9 measured ones. That missed our marks, but beat predicting no change between like cases. This stack's HSE06 barrier for holes from Al₀.₂₅Ga₀.₇₅N into amorphous SiO₂, at its (0001) face, is 2.27 eV (70%) under one laboratory's measurement. A 4×4 k-mesh moved r²SCAN's formation energies of seven defects by up to 0.03 eV (about 1%) in a stack on Si that is 12 Å wide, and a Si vacancy's by 0.18 eV (about 5%) in one of 11 Å. The search for forms had one round unless the method says two, and it can miss a lower one, above all in a glass. After one round, a harder search put some charge over 0.1 eV lower in r²SCAN in 18 of 70 random defects, by 0.55 eV on average (19% of those formation energies) and up to 1.3. After two, a third round did so in 8 of 50 others, by 0.47 eV on average (23% of those formation energies) and up to 1.0. A state with fewer than two unpaired electrons had our DFT code's light search for lower electronic states, and its standard one lowered none of 180 such states. In 139 defects, VASP's r²SCAN levels on the same structures differed by 0.02 eV on average (0.8% of the first layer's HSE06 gap).", "notes": ["In HSE06 these atoms have left their sites in the clean stack, by up to 2.0 Å: in charge +2, O153 and Si185. The energies and levels of such a charge include that rearrangement.", "The defect may have further levels in its own layer's wider gap, since a charge whose orbital lies in the bands of Al₀.₂₅Ga₀.₇₅N can't be kept on it here.", "At a level outside the gap of Al₀.₂₅Ga₀.₇₅N, one of the two charges would in time give its carrier to those bands. It stays at the defect here, since this thin cell's gap is wider or its own atoms hold it."], "conventions": "Edges, levels and orbitals count from each functional's own valence edge of Al₀.₂₅Ga₀.₇₅N, where that layer comes nearest to the defect. A formation energy has the Fermi level there, and exchanges atoms with O₂ molecules. Atoms keep their numbers in the clean stack. The near atoms' places count from the defect's centre, with z across the layers. Each is at its periodic image nearest that, so a bond may cross the cell's edge. An IAO charge is an atom's charge in our DFT code's intrinsic atomic orbitals. A distortion includes any shift of whole layers against each other, which so small a cell can exaggerate.", "the_site_in_the_clean_stack_in_HSE06": {"atoms": [{"atom": "O238", "bonds_angstrom": ["Si 1.604", "Al 1.732"], "bond_angles_degrees": [128.5], "iao_charge": -0.93}], "distances_between_its_neighbours_angstrom": [3.0]}, "band_edges_eV": {"HSE06": {"Al₀.₂₅Ga₀.₇₅N": {"valence": 0.0, "conduction": 3.72}, "amorphous SiO₂": {"valence": -1.0, "conduction": 6.48}}, "HISS": {"Al₀.₂₅Ga₀.₇₅N": {"valence": 0.0, "conduction": 4.6}, "amorphous SiO₂": {"valence": -1.26, "conduction": 7.28}}, "TASK": {"Al₀.₂₅Ga₀.₇₅N": {"valence": 0.0, "conduction": 3.68}, "amorphous SiO₂": {"valence": -0.9, "conduction": 7.6}}, "r²SCAN": {"Al₀.₂₅Ga₀.₇₅N": {"valence": 0.0, "conduction": 2.9}, "amorphous SiO₂": {"valence": -0.74, "conduction": 5.62}}, "G₀W₀ from HSE06, in the bulk crystal, on HSE06's scale, with no like correction to the defect's levels": {"known_error": "G₀W₀'s edges aren't shown to be better than the hybrids'. It has no vertex terms or vibrations, its gap of Si is 1.41 eV, or 26% over the 1.12 measured at room temperature, and a start from r²SCAN made seven crystals' gaps 6 to 15% narrower.", "Al₀.₂₅Ga₀.₇₅N": {"valence": -0.83, "conduction": 3.65}}}, "lowest held charges as the Fermi level rises through the gap of Al₀.₂₅Ga₀.₇₅N": {"HSE06": ["+2", "0"], "HISS": ["+2", "0", "−2 (with carriers in a trap beside the site)"], "TASK": ["+2", "0"], "r²SCAN": ["+2", "0"]}, "U = E(q+1) + E(q−1) − 2E(q), in eV, by q": {"+1": {"HSE06": -0.53, "HISS": -0.51, "TASK": -0.41, "r²SCAN": -0.38}}, "to_add_to_HSE06's_formation_energies_eV": {"with O from amorphous SiO₂ that is in equilibrium with the element Si": -4.29}, "charges_tried_and_not_held": {"HSE06": {"−1": "the charge or a change of bonds went elsewhere in the stack"}, "r²SCAN": {"−1": "the charge or a change of bonds went elsewhere in the stack"}}, "agreement_of_the_functionals": {"formation_energies_of_one_sign": "4 of 4"}, "run_times": ["r²SCAN relaxation in our DFT code, 21 runs (265 to 266 atoms): 43 to 1,034 s each on 16 vCPUs (AMD EPYC, AMD EPYC 9755, Intel Xeon).", "search of the defect's forms with the learned potential PET-MAD, 2 runs (265 atoms): 258 to 382 s each on 16 vCPUs (AMD EPYC).", "r²SCAN single point with a search for lower states in our DFT code, 5 runs (265 to 266 atoms): 146 to 522 s each on 16 vCPUs (AMD EPYC, Intel Xeon).", "r²SCAN rough single points on the proposed forms in our DFT code, 4 runs (265 atoms): 88 to 182 s each on 16 vCPUs (Intel Xeon).", "r²SCAN relaxation in our DFT code, 3 runs (265 atoms): 16 to 23 s each on one H100.", "relaxations with a learned potential, and not DFT, 8 runs (265 atoms): 6 to 19 s each on one shared H100.", "HSE06 relaxation in our DFT code, 5 runs (266 to 531 atoms): 25 to 72 s each on one H100.", "HSE06 single point with a search for lower states in our DFT code (266 atoms): 35 s on one H200.", "HSE06 relaxation in our DFT code, 3 runs (265 atoms): 608 to 906 s each on 16 vCPUs (AMD EPYC 9755, Intel Xeon).", "HSE06 relaxation in our DFT code, 2 runs (265 atoms): 643 to 656 s each on 32 vCPUs (AMD EPYC, Intel Xeon).", "HSE06 single point with a search for lower states in our DFT code, 7 runs (265 atoms): 741 to 3,180 s each on 32 vCPUs (AMD EPYC, AMD EPYC 9755, Intel Xeon).", "HISS single point with a search for lower states in our DFT code, 4 runs (265 atoms): 722 to 1,595 s each on 32 vCPUs (AMD EPYC, AMD EPYC 9755, Intel Xeon).", "HISS single point with a search for lower states in our DFT code (266 atoms): 73 s on one H100.", "TASK single point with a search for lower states in our DFT code, 5 runs (265 to 266 atoms): 122 to 400 s each on 16 vCPUs (AMD EPYC, AMD EPYC 9755, Intel Xeon).", "HSE06 relaxation in our DFT code (532 atoms): 41 s on one H200."]}